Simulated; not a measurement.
{"formula": "Sb2Se3", "space_group": "R-3m", "property": "pair of antisites", "of": {"defect": "Sb and Se on each other's sites", "charge": 0}, "method": {"name": "r²SCAN+rVV10 supercell, relaxed in a fixed cell", "program": "dft", "known_error": "It wasn't checked against measurement; in our tests larger cells changed it by up to 0.52 eV, and may change it by more where the two atoms aren't neighbours or leave their sites."}, "notes": ["Two nearby atoms of unlike elements, from among Sb and Se, were exchanged in a supercell of 60 atoms that repeats every 12.1 Å, and all atoms were relaxed in the fixed cell.", "Only the neutral defect was calculated, though in a crystal with a gap a charged one may cost less.", "An element's sites are numbered in the order in which the structure lists them.", "The values leave out spin–orbit coupling.", "The remaining notes are on the crystal's structure and ground state.", "With spin–orbit coupling a gap in r²SCAN+rVV10 is usually too narrow, so it needn't be nearer the real one than the gap without."], "caution": "The crystal's structure or ground state is in some doubt; see the notes after the results.", "values": {"energy_to_exchange_two_nearby_atoms_eV": 1.59}, "structure": {"cell": {"a": 4.03, "c": 28.992}, "sites": [["Sb", "6c", 0, 0, 0.3981], ["Se", "3a", 0, 0, 0], ["Se", "6c", 0, 0, 0.2153]], "relaxed_in": "r²SCAN+rVV10", "starting_structure": "a calculated one from the Open Quantum Materials Database"}, "ground_state": {"method": "r²SCAN+rVV10", "program": "dft", "energy_above_hull_meV_per_atom": 17, "magnetic_order": "none"}, "notes_on_the_results": {"notes": ["The cheapest pair is Sb–Se2 (2.79 Å), whose exchange takes 1.59 eV.", "The mean distance to the atoms that were nearest to each site goes from 2.89 to 3.15 Å with Se on Sb's site (5 Se and 1 Sb, which end at 2.39 to 3.70 Å) and from 2.79 to 2.98 Å with Sb on Se2's site (1 Se and 2 Sb, which end at 2.60 to 3.35 Å). Those atoms are each site's nearest before the swap, and needn't be so afterwards. The distances that shorten by 0.4 Å or more, to under 3.6 Å, are 1 Se–Se from 2.79 to 2.39 Å, 1 Sb–Se from 3.66 to 2.70 Å and 1 Sb–Se from 3.66 to 3.22 Å. In all, 1 Se and 1 Sb move by 0.7 to 0.8 Å.", "The crystal's gap in r²SCAN+rVV10 is 0.15 eV, and the swap leaves no level deep in it, and no free electrons or holes.", "A learned potential (PET-OMat) gave DFT its first guesses. It also pushed the atoms around this pair to look for other minima, and the lowest that it reached in that way led DFT to the form that counts. Also relaxed: Sb–Se2 (2.79 Å) from its first guess, 0.14 eV higher; Sb–Se1 (2.99 Å), 0.72 eV higher.", "The remaining notes are on the crystal's structure and ground state.", "The crystal lies 17 meV per atom above another structure of this formula, a measured one (COD 1537807) in space group Pnma, whose strongest bonds, judged by their lengths, form chains.", "In r²SCAN+rVV10, a gap as narrow as this crystal's is often half the real one, or less."]}, "run_times": {"this_property": ["The learned potential PET-OMat, relaxations of a supercell with an antisite pair (60 atoms, 2 defect positions): 48 s on 16 vCPUs (AMD EPYC).", "r²SCAN+rVV10 relaxation in a fixed cell, 4 runs (60 atoms, 8 k-points): from 77 s (6 steps) to 2.8 min (9 steps) on 16 vCPUs (AMD EPYC), summing to 8.5 min.", "r²SCAN+rVV10 single point, 8 runs (60 atoms): from 80 s to 1.9 min (both of those: 8 k-points, spin-polarised) on 16 vCPUs, summing to 12 min.", "r²SCAN+rVV10 single point, 2 runs (5 atoms): 8 s (96 k-points) and 18 s (324 k-points) on 4 vCPUs (AMD EPYC).", "Together these used 5.7 vCPU-hours.", "Its runs, timed or not, include those on the perfect crystal."]}}